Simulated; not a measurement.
{"formula": "CuInS2", "space_group": "I-42d", "property": "the gap in a hybrid whose exact exchange follows the crystal's screening at every distance", "method": {"name": "a range-separated dielectric-dependent hybrid, starting from the crystal as relaxed in r²SCAN", "program": "dft", "run_in": "DD-RSH-CAM with spin–orbit coupling", "in_general": "DD-RSH-CAM (Chen et al., 2018, Phys. Rev. Materials 2, 073803) has full exact exchange at short range, and at long range a share 1/ε∞, by r²SCAN. Elements beyond Ni bring spin–orbit coupling, except beside some lanthanides. Zero-point motion is omitted. On 37 semiconductors without O or Cu, at measured cells, its mean error was 0.16 eV, and plain HSE06's 0.22. Many oxides' gaps are 0.5 to 1 eV too wide. The DFT code gives the permittivity, the screening and the levels. Our own scripts fit the range, and find the band edges, taking levels between the k-mesh's points from a like hybrid of shorter range.", "caveats": ["In our tests DD-RSH-CAM gives Cu₂O its measured gap, but makes those of CuCl, CuBr and CuI 0.5 to 0.8 eV too wide."]}, "notes": ["The DFT code calculated the crystal as relaxed in r²SCAN, with no atom moved, and made its orbitals self-consistent in the dielectric-dependent hybrid DD-RSH-CAM. Here its share of exact exchange falls from 100% at short range to 10.9% at long range, and the rest is PBE's. The share is half way down when two electrons are 0.38 Å apart.", "In our tests DD-RSH-CAM gives Cu₂O its measured gap, but makes those of CuCl, CuBr and CuI 0.5 to 0.8 eV too wide."], "values": {"band_gap_by_DD-RSH-CAM_in_eV": 1.63, "excess_of_the_least_direct_gap_over_the_band_gap_by_DD-RSH-CAM_in_eV": 0, "electronic_permittivity_by_r²SCAN": 9.22, "inverse_range_of_the_screening_in_Å⁻¹": 1.24}, "structure": {"cell": {"a": 5.521, "c": 11.132}, "sites": [["Cu", "4a", 0, 0, 0], ["In", "4b", 0, 0, 0.5], ["S", "8d", 0.2217, 0.25, 0.125]], "relaxed_in": "r²SCAN", "starting_structure": "a measured one from the Crystallography Open Database"}, "notes_on_the_results": {"notes": ["The share at long range is the inverse of the electronic permittivity, which by perturbation theory in r²SCAN is 9.22, the mean of the principal values 9.03, 9.31 and 9.31.", "The inverse range, μ = 1.24 Å⁻¹, is fitted to the screening, as calculated at 710 wavevectors in the random-phase approximation on r²SCAN's bands.", "Band gap in DD-RSH-CAM, with spin–orbit coupling: 1.63 eV, direct, at Γ. Without the coupling the band gap is the same."]}, "run_times": {"this_calculation": ["r²SCAN DFPT permittivity and Born charges with their ground state (8 atoms, 245 k-points, 7,488-point k-mesh for the field's response in a reduced basis): 29 min on 32 vCPUs (AMD EPYC).", "RPA@r²SCAN dielectric matrix at one q-point with its ground state (8 atoms, 4 k-points, 708 empty bands, 150 eV screening cutoff): 11 s on 16 vCPUs (AMD EPYC).", "DD-RSH-CAM single point (8 atoms, 5×5×5 k-mesh): 68 s on 16 vCPUs (AMD EPYC).", "DD-RSH-CAM's screened stand-in single point with band energies (8 atoms, 5×5×5 k-mesh, bands at 2 k-points): 66 s on 16 vCPUs (AMD EPYC).", "r²SCAN+SOC single point with band energies (8 atoms, 75 k-points, with a search for the band edges over many further k-points): 49 s on 16 vCPUs (Intel Xeon).", "DD-RSH-CAM+SOC single point (8 atoms, 5×5×5 k-mesh): 13 min on 16 vCPUs (Intel Xeon).", "Together these used 20 vCPU-hours."]}}